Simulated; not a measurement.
{"formula": "C3H7NO2", "space_group": "Pna2_1", "property": "spin–orbit splittings at the band edges", "method": {"name": "r²SCAN with spin–orbit coupling", "program": "dft", "known_error": "In our tests on 11 semiconductors with no atom heavier than tellurium, r²SCAN's split-off energies were typically 5% under the measured ones (in Carrier and Wei, arXiv:cond-mat/0403409), while its gaps are usually too narrow, and its spin splittings have had only one test against measurement (Sakano et al., arXiv:1205.3005)."}, "notes": ["The bands, and so the gap, were made self-consistent with spin–orbit coupling, with no atom moved.", "Coordinates of k are in the reciprocal axes of the conventional cell.", "The remaining notes are on the crystal's structure and ground state.", "In a crystal of molecules, the gap in r²SCAN+rVV10 was typically 35 to 45% narrower than by G₀W₀ in our tests."], "values": {"r²SCAN_gap_without_the_coupling_eV": 5.59, "r²SCAN_gap_with_the_coupling_eV": 5.59, "valence_top_at": "Γ", "conduction_bottom_at": "near k = (0.5, 0.5, 0.42)", "valence_spin_splitting_meV": 0, "valence_spin_splitting_coefficient_α_eV_Å": "under 0.05", "conduction_spin_splitting_meV": 0}, "structure": {"cell": {"a": 11.773, "b": 5.852, "c": 5.81}, "sites": [["C", "4a", 0.0902, -0.0022, 0], ["C", "4a", 0.1442, 0.3031, 0.2864], ["C", "4a", 0.1637, 0.2071, 0.0443], ["H", "4a", 0.0003, 0.0434, 0.0039], ["H", "4a", 0.0566, 0.4434, 0.8813], ["H", "4a", 0.106, 0.8661, 0.1286], ["H", "4a", 0.1095, 0.9271, 0.8305], ["H", "4a", 0.1516, 0.3166, 0.7042], ["H", "4a", 0.1963, 0.5188, 0.8928], ["H", "4a", 0.2535, 0.1631, 0.0249], ["O", "4a", 0.0896, 0.4843, 0.3084], ["O", "4a", 0.1856, 0.1856, 0.4494], ["N", "4a", 0.1391, 0.3848, 0.8693]], "relaxed_in": "r²SCAN+rVV10", "starting_structure": "a measured one from the Crystallography Open Database"}, "ground_state": {"method": "r²SCAN+rVV10", "program": "dft", "energy_above_hull_meV_per_atom": 75, "magnetic_order": "none"}, "notes_on_the_results": {"notes": ["Without the coupling, neither edge is a threefold level that lies clear of the other bands, so no split-off energy is given.", "Spins at the valence edge: the band's two branches lie within 1 meV of each other. Near Γ they have no splitting that is linear in k, or one with a coefficient under 0.05 eV Å.", "Spins at the conduction edge: the band's two branches lie within 1 meV of each other. The edge lies 0.090 Å⁻¹ from the zone-boundary point k = (0.5, 0.5, 0.5), where time reversal makes them meet, and 5.1 meV lower than the band there. That is more than the splitting, so the edge has been moved by something else, and no linear coefficient describes it.", "The remaining notes are on the crystal's structure and ground state.", "Its volume ends 5% smaller than in the measured structure from which it began. The calculation leaves out thermal and zero-point expansion."]}, "run_times": {"this_property": ["r²SCAN single point (52 atoms, 24 k-points): 31 s on 4 vCPUs (Intel Xeon).", "r²SCAN single point (52 atoms, 100 k-points): 17 s on 16 vCPUs (Intel Xeon).", "r²SCAN single point with band energies, 3 runs (52 atoms, 24 k-points): from 16 s (bands at 8 k-points) to 21 s (bands at 21 k-points) on 16 vCPUs (Intel Xeon), summing to 58 s.", "r²SCAN+SOC single point with band energies (52 atoms, 24 k-points, with a search for the band edges over many further k-points): 3.0 min on 16 vCPUs (Intel Xeon).", "Together these used 71 vCPU-minutes."]}}